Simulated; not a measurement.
{"subject": "Diffusion of one Zr adatom at a B step (with a triangular microfacet) of Ni(111)", "series": ["Adatoms at a B step (with a triangular microfacet) of Ni(111), in which the adatom changes", "Zr adatoms at a B step (with a triangular microfacet) of metals' close-packed faces, in which the substrate's metal changes"], "substrate": "The cell has Ni₉₆ and one adatom, in 10.05 × 11.79 Å at 90°, and is 24.6 Å high. It was cut from the fcc crystal (a = 3.554 Å in RPBE), with close-packed rows along x, and its lowest 48 atoms are held. The slab is the vicinal (3 3 2) face, whose straight steps have no kinks and lie only five or six rows apart. In RPBE the slab's moments of over 0.3 μB are all parallel. The clean slab was relaxed in each semilocal method, also from one random shake, which found nothing lower by over 0.02 eV. No other reconstruction was tried, whatever the real face does.", "method": {"RPBE": "Plane-wave PAW in the DFT code, with a cutoff of 420 eV (the middle of a smooth one), 3 × 3 k-points centred on Γ, Gaussian smearing of 0.15 eV extrapolated to zero, and a dipole correction. Spin is collinear, with a free moment. Each site and saddle is converged to 0.03 eV/Å on DFT's own forces, and each saddle's DFT curvature along its path is negative or nearly zero, unless a doubt says otherwise. Forces had an SCF tolerance of 1e-6 eV an atom, which is looser than the default. Each energy had the default, and the program's search for lower electronic states. In a magnetic slab that search keeps the order of the slab's moments.", "r²SCAN+rVV10": "Converged in the same way at its own lattice constant (-2.5%), with a cutoff of 510 eV. Its points began at RPBE's, and it had no search of its own for other sites or paths.", "search": "The learned potential PET-OMat-S v1.0.0, corrected to this case's 29 RPBE points, proposed the structures. From 17 unlike places it found 5 sites and traced 5 paths between sites, and 1 exchange with one surface atom, of which DFT followed the lowest if it came within about 0.6 eV of the hops. Every energy here is DFT's, but which sites a saddle joins, and the stability of each point in other directions, rest on that corrected potential.", "left_out": "The energies have no zero-point or thermal part, and no spin–orbit coupling. The cell is neutral, and the surface has no defects but those named."}, "known_errors": ["Against 5 measured barriers along steps, r²SCAN+rVV10's median error is 35% (0.27 eV), and against 10 measured Ehrlich–Schwoebel barriers it is 0.15 eV (120% of their mean size), with 0.68 eV the worst. PBEsol's are 39% and 136%, and RPBE's 30% and 98%. Always guessing the median measured value would err by 18% and 0.05 eV (44%), so both miss our marks. It was noticed afterwards that one measured descent probably counts from a trap at the step's brink. Counted so, r²SCAN+rVV10's median error falls to 0.10 eV (85%), which still misses. Real steps have kinks, at which descent can be easier. On flat faces, mostly of metals, r²SCAN+rVV10's barriers have a median error of 26% against 87 measurements, which misses our mark of 20%.", "Against 26 measured adsorption energies of metal atoms, nearly all on metals, r²SCAN+rVV10's median error is 26% (0.53 eV; always guessing the measured median gives 15%), and it binds too strongly in 21. That misses our mark of 10%.", "A harder search from other starts, begun on another potential, was made for 7 random cases of this sort (1 slower one had not ended, and may do worse). It changed none of 27 barriers by over 0.03 eV, and 1 more had a value in only one of the searches. Rearranged structures are only met by chance, and it met one over 0.1 eV below the usual search's lowest in none of those cases.", "In 4 random cases at steps, one more layer with a finer k-mesh and more vacuum changed barriers by a mean of 0.02 eV (4% of their mean size) and at most 0.05 eV, and adsorption energies by a mean of 0.01 eV (1% or less of their mean size) and at most 0.01 eV. It changed one case's Ehrlich–Schwoebel barriers by more, from +0.09 to -0.06 eV by a hop, and from -0.07 to -0.16 by exchange. Wider terraces weren't tried. "], "meanings": "An adsorption energy is from the clean slab and the free atom, and is negative where the atom binds. The terrace's hop runs along the step, between the first and second rows behind the edge's own. A barrier for descending counts from the lowest site at the brink, or from the terrace's if the brink has none. An Ehrlich–Schwoebel barrier is the descent's saddle less that of the terrace's hop. In an exchange the adatom takes the place of an atom of the edge, and pushes it out to the step's foot. Exchange on the terrace and along the foot isn't covered, though on some (100) faces it is the terrace's easier move.", "energies_eV": {"barrier for hopping on the terrace": {"RPBE": 0.112, "r²SCAN+rVV10": 0.139}, "barrier for hopping along the step's foot": {"RPBE": 0.172, "r²SCAN+rVV10": 0.147}, "barrier for descending by a hop": {"RPBE": 0.995, "r²SCAN+rVV10": 0.999}, "Ehrlich–Schwoebel barrier, by a hop": {"RPBE": 1.029}, "barrier for descending by exchange": {"RPBE": 0.128, "r²SCAN+rVV10": 0.207}, "Ehrlich–Schwoebel barrier, by exchange": {"RPBE": 0.162}, "energy at the step's foot, from the terrace": {"RPBE": -0.813}, "adsorption energy at the step's foot": {"RPBE": -6.664, "r²SCAN+rVV10": -6.953}}, "rates_per_second": {"about": "At 25, 100, 250 and 400 °C, for crossing one copy of that saddle from the site that its barrier counts from, by transition-state theory with no tunnelling or recrossing. Every method takes RPBE's prefactors, which treat the adatom alone, on a held slab, as a quantum harmonic oscillator. The prefactors haven't been checked against measurements, and an error of 0.1 eV in a barrier changes a rate 49-fold at 25 °C and 5.6-fold at 400 °C.", "hopping on the terrace": {"prefactor": "2.1e12, 2.1e12, 2.1e12, 2.1e12 (from vibrations of 2.4, 2.7 and 6.4 THz at the site, and 3.2 and 6.4 THz across the saddle)", "RPBE": "2.6e10, 6.3e10, 1.7e11, 3.0e11", "r²SCAN+rVV10": "9.2e9, 2.7e10, 9.4e10, 1.9e11"}, "hopping along the step's foot": {"prefactor": "1.4e12, 1.4e12, 1.4e12, 1.4e12 (from vibrations of 1.9, 3.2 and 5.4 THz at the site, and 4.4 and 5.4 THz across the saddle)", "note": "The barrier is under 3 kT from 400 °C in RPBE and r²SCAN+rVV10. The motion is then no longer by separate hops, and the rate is only a scale.", "RPBE": "1.7e9, 6.6e9, 3.1e10, 7.2e10", "r²SCAN+rVV10": "4.6e9, 1.4e10, 5.4e10, 1.1e11"}, "descending by a hop": {"prefactor": "1.4e12, 1.4e12, 1.4e12, 1.4e12 (from vibrations of 1.8, 3.1 and 6.4 THz at the site, and 4.2 and 6.0 THz across the saddle)", "RPBE": "2.1e-5, 5.1e-2, 3.6e2, 5.0e4", "r²SCAN+rVV10": "1.8e-5, 4.5e-2, 3.3e2, 4.6e4"}, "descending by exchange": {"prefactor": "2.1e12, 2.1e12, 2.1e12, 2.1e12 (assumed to be that for hopping on the terrace, so these rates may be tenfold off or more)", "note": "The barrier is under 3 kT from 250 °C in RPBE. The motion is then no longer by separate hops, and the rate is only a scale.", "RPBE": "1.4e10, 3.8e10, 1.2e11, 2.3e11", "r²SCAN+rVV10": "6.5e8, 3.3e9, 2.1e10, 5.8e10"}}, "sites_and_saddles_in_RPBE": {"terrace site": {"nearest_neighbours_A": "2 Ni at 2.33, 1 Ni at 2.36", "distance_beyond_the_edge's_row_A": -3.64, "height_over_the_edge's_row_A": 1.85, "most_displaced_atom_of_the_slab": "Ni, by 0.09 Å", "adatom's_Bader_charge_e": 1.15, "adatom's_Hirshfeld_moment_muB_along_the_top_layer's": -0.24, "change_in_the_work_function_eV": -0.94, "atoms_around_the_adatom_A": "Zr 0.00 0.00 0.00; Ni -1.33 -0.35 -1.88; Ni 1.34 -0.35 -1.88; Ni 0.00 1.85 -1.46; Ni 0.00 -2.43 -2.17; Ni -2.50 1.79 -1.45; Ni 2.51 1.79 -1.45; Ni 0.00 0.76 -3.76; Ni -2.52 -2.47 -2.22; Ni 2.53 -2.47 -2.22"}, "saddle on the terrace": {"energy_over_the_terrace_site_eV": 0.112, "nearest_neighbours_A": "1 Ni at 2.29, 1 Ni at 2.30, 1 Ni at 2.53", "distance_beyond_the_edge's_row_A": -3.09, "height_over_the_edge's_row_A": 1.86, "most_displaced_atom_of_the_slab": "Ni, by 0.13 Å", "adatom's_Bader_charge_e": 1.15, "adatom's_Hirshfeld_moment_muB_along_the_top_layer's": -0.28, "change_in_the_work_function_eV": -0.95, "adatom's_rough_share_of_the_motion_along_the_path": 0.92, "atoms_around_the_adatom_A": "Zr 0.00 0.00 0.00; Ni -0.47 -0.93 -2.04; Ni 0.90 1.36 -1.62; Ni -1.64 1.23 -1.49; Ni 2.06 -0.85 -1.87; Ni -0.41 3.38 -1.27; Ni -2.95 -0.86 -1.94; Ni 0.83 -2.99 -2.33; Ni 3.36 1.28 -1.58; Ni 0.84 0.23 -3.87; Ni -1.69 -3.01 -2.34"}, "site at the brink": {"energy_over_the_terrace_site_eV": 0.146, "nearest_neighbours_A": "1 Ni at 2.30, 1 Ni at 2.31, 1 Ni at 2.44", "distance_beyond_the_edge's_row_A": -1.69, "height_over_the_edge's_row_A": 1.81, "most_displaced_atom_of_the_slab": "Ni, by 0.12 Å", "adatom's_Bader_charge_e": 1.12, "adatom's_Hirshfeld_moment_muB_along_the_top_layer's": -0.27, "change_in_the_work_function_eV": -0.95, "atoms_around_the_adatom_A": "Zr 0.00 0.00 0.00; Ni -1.35 -0.15 -1.86; Ni 1.37 -0.15 -1.85; Ni 0.01 1.98 -1.42; Ni 0.01 -2.22 -2.09; Ni -2.49 1.97 -1.46; Ni 2.51 1.97 -1.46; Ni 0.01 1.00 -3.70; Ni -2.52 -2.27 -2.16; Ni 2.54 -2.26 -2.16; Ni -3.78 -0.12 -1.79"}, "saddle of the descent by a hop": {"energy_over_the_terrace_site_eV": 1.14, "nearest_neighbours_A": "1 Ni at 2.20, 1 Ni at 2.21", "distance_beyond_the_edge's_row_A": 0.72, "height_over_the_edge's_row_A": 1.44, "most_displaced_atom_of_the_slab": "Ni, by 0.20 Å", "adatom's_Bader_charge_e": 1.05, "adatom's_Hirshfeld_moment_muB_along_the_top_layer's": -0.28, "change_in_the_work_function_eV": -0.98, "adatom's_rough_share_of_the_motion_along_the_path": 0.93, "atoms_around_the_adatom_A": "Zr 0.00 0.00 0.00; Ni 1.45 -0.47 -1.59; Ni -1.45 -0.47 -1.59; Ni 0.00 -2.48 -1.77; Ni 0.00 0.73 -3.22; Ni 2.54 -2.59 -1.84; Ni -2.54 -2.59 -1.84; Ni 3.82 -0.45 -1.53; Ni -3.82 -0.45 -1.53"}, "saddle of the descent by exchange": {"energy_over_the_terrace_site_eV": 0.274, "nearest_neighbours_A": "1 Ni at 2.32, 2 Ni at 2.38", "distance_beyond_the_edge's_row_A": -0.92, "height_over_the_edge's_row_A": 1.56, "most_displaced_atom_of_the_slab": "Ni, by 0.75 Å", "adatom's_Bader_charge_e": 1.15, "adatom's_Hirshfeld_moment_muB_along_the_top_layer's": -0.26, "change_in_the_work_function_eV": -0.83, "adatom's_rough_share_of_the_motion_along_the_path": 0.29, "atoms_around_the_adatom_A": "Zr 0.00 0.00 0.00; Ni 0.00 1.93 -1.29; Ni 1.33 -0.98 -1.71; Ni -1.33 -0.99 -1.71; Ni -2.40 1.17 -1.34; Ni 2.40 1.17 -1.34; Ni 0.00 0.23 -3.45; Ni 0.00 -3.05 -2.04"}, "site at the step's foot": {"energy_over_the_terrace_site_eV": -0.813, "nearest_neighbours_A": "2 Ni at 2.47, 1 Ni at 2.49, 2 Ni at 2.59", "distance_beyond_the_edge's_row_A": 2.29, "height_over_the_edge's_row_A": 0.03, "most_displaced_atom_of_the_slab": "Ni, by 0.07 Å", "adatom's_Bader_charge_e": 1.27, "adatom's_Hirshfeld_moment_muB_along_the_top_layer's": -0.31, "change_in_the_work_function_eV": -0.5, "atoms_around_the_adatom_A": "Zr 0.00 0.00 0.00; Ni -1.27 1.08 -1.82; Ni 1.28 1.08 -1.82; Ni 0.00 -1.09 -2.23; Ni -1.24 -2.24 -0.39; Ni 1.25 -2.24 -0.39; Ni -2.51 -1.05 -2.13; Ni 2.51 -1.05 -2.13; Ni 0.00 3.18 -1.44"}, "saddle along the step's foot": {"energy_over_the_terrace_site_eV": -0.641, "nearest_neighbours_A": "1 Ni at 2.30, 1 Ni at 2.35, 1 Ni at 2.61, 1 Ni at 2.62", "distance_beyond_the_edge's_row_A": 2.2, "height_over_the_edge's_row_A": -0.01, "most_displaced_atom_of_the_slab": "Ni, by 0.19 Å", "adatom's_Bader_charge_e": 1.27, "adatom's_Hirshfeld_moment_muB_along_the_top_layer's": -0.25, "change_in_the_work_function_eV": -0.49, "adatom's_rough_share_of_the_motion_along_the_path": 0.9, "atoms_around_the_adatom_A": "Zr 0.00 0.00 0.00; Ni 0.00 1.27 -1.91; Ni 0.00 -2.33 -0.28; Ni 1.25 -0.98 -2.08; Ni -1.26 -0.98 -2.07; Ni 2.49 1.14 -1.72; Ni -2.50 1.14 -1.72; Ni 2.48 -2.15 -0.32; Ni -2.49 -2.15 -0.32; Ni 1.27 3.28 -1.40; Ni -1.28 3.28 -1.40; Ni 0.00 0.04 -4.06; Ni 0.00 -3.19 -2.56"}}, "clean_surface": {"work_function_eV": {"RPBE": 4.65, "r²SCAN+rVV10": 4.72}, "largest_Hirshfeld_moment_of_an_atom_muB": {"RPBE": 0.78, "r²SCAN+rVV10": 0.9}}, "free_atom": {"moment_muB": {"RPBE": 2.0, "r²SCAN+rVV10": 4.0}, "note": "Each is that method's lowest state, while the real atom has 2 unpaired electrons (by ASE's table)."}, "run_times": ["r²SCAN+rVV10 relaxation of a bulk metal in the DFT code (1 atoms): 9 s on 8 vCPUs (AMD EPYC).", "r²SCAN+rVV10 relaxation of a clean slab (96 atoms): 1,199 s on 16 vCPUs (AMD EPYC).", "RPBE relaxation of a bulk metal in the DFT code (1 atoms): 8 s on 8 vCPUs (AMD EPYC).", "RPBE relaxation of a clean slab, 2 runs (96 atoms): 97 to 498 s each on 16 vCPUs (AMD EPYC).", "search for sites and paths on the learned potential PET-OMat-S v1.0.0 (97 atoms): 141 s on 8 vCPUs (Intel Xeon).", "RPBE single points that steer the search in the DFT code, 6 runs (97 atoms): 19 to 37 s each on one H100.", "search for sites and paths on the learned potential PET-OMat-S v1.0.0, corrected to the DFT points so far, 3 runs (97 atoms): 159 to 271 s each on 8 vCPUs (AMD EPYC, Intel Xeon).", "RPBE points that settle a minimum, and its search for lower states, in the DFT code, 3 runs (97 atoms): 38 to 62 s each on one H100.", "RPBE points that settle a saddle, and its search for lower states, in the DFT code, 4 runs (97 atoms): 38 to 47 s each on one H100.", "RPBE single point of a clean slab, with the search for lower states, in the DFT code (96 atoms): 333 s on 16 vCPUs (AMD EPYC).", "RPBE states of a free atom in the DFT code (1 atoms): 22 s on 8 vCPUs (AMD EPYC).", "RPBE single points for the adatom's vibrations in the DFT code, 6 runs (97 atoms): 33 to 44 s each on one H100.", "r²SCAN+rVV10 single point of a clean slab, with the search for lower states, in the DFT code (96 atoms): 935 s on 16 vCPUs (AMD EPYC).", "r²SCAN+rVV10 states of a free atom in the DFT code (1 atoms): 112 s on 8 vCPUs (AMD EPYC).", "r²SCAN+rVV10 points that settle a minimum, and its search for lower states, in the DFT code, 3 runs (97 atoms): 76 to 102 s each on one H100.", "r²SCAN+rVV10 points that settle a saddle, and its search for lower states, in the DFT code, 4 runs (97 atoms): 78 to 101 s each on one H100."]}